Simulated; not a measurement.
{"material": "amorphous Zr₇₉B₁₃Si₈", "family": "amorphous metals", "design": {"base": "Zr", "second": "Si", "second_percent": 8, "third": "B", "third_percent": 13, "fourth": null, "fourth_percent": 0}, "nominal_atomic_percent": {"B": 13.0, "Si": 8.0, "Zr": 79.0}, "method": "One cell of this glass, which learned potentials quenched from the melt and DFT then relaxed. One cell's values scatter about the glass's. So fast a quench leaves more disorder than a real glass has, and the composition may really crystallise or unmix. VASP then calculated the cells in r²SCAN at one k-point, without spin. A cell counts as relaxed if no force is over 0.15 eV/Å. For the moduli, our DFT code relaxed the atoms of this cell further, to a tolerance of 0.01 eV/Å, in r²SCAN at one k-point, at VASP's volume and with spin treated as in VASP. Atoms moved by up to 0.93 Å, so the moduli are of a slightly different structure from the other values'. Our DFT code then relaxed the atoms again under each of six strains, at ±1%. A cell gives no moduli if an atom then moves by over 0.15 Å. One k-point is coarse for a metal, so a finer mesh could move the moduli either way. The moduli are Voigt's averages, an upper bound. Neighbours are counted within the mean of their solid-angle shells (but within 0.4 Å of the sum of their covalent radii for a pair of B or P with B, Si, P or Ge), and their means are over the atoms. The mean bond length averages each kind of bond's median. The formation energy is from the elements' crystals and molecules, whose runs had their own cutoff and k-meshes, with no correction.", "check_against_measurements": {"summary": "Against measurements on amorphous metals, this method's mean error, and its root-mean-square error in a change, were: density 3% high and 9% (31 cases); Young's modulus 9% low and 17% (58 cases, and 2 with no value). Over amorphous materials of all sorts, they were 1% high and 2% for 50 bond lengths, and 1% high and 13% for 53 coordination numbers. No formation energy or thermal conductivity was compared. Magnetisations were compared almost only for alloys rich in Fe, Co and Ni. The spins start parallel, so a dilute alloy can keep a moment here and really be no ferromagnet, as Co₄₅Y₅₅ did, with 0.12 T. Moduli for which DFT relaxed the atoms under strain, as here, weren't compared with measurements. In those that were, a learned potential proposed how the atoms shift, which relaxes them less fully, and so gives stiffer values. So this record's method is probably further below measured moduli, on average, than that comparison shows.", "properties": {"density": {"bar": "missed, with an error in a change of 9%, against a bar of 5.5% and 80% for predicting no change", "least_change_taken_as_resolved": "10%"}, "Young's modulus": {"bar": "unchecked", "least_change_taken_as_resolved": "22%"}}}, "atoms_in_the_cell": {"B": 14, "Si": 8, "Zr": 81}, "density_g_per_cm3": 6.227, "youngs_modulus_gpa": 83.747, "mean_coordination": 12.039, "mean_bond_length_angstrom": 3.056, "formation_energy_ev_per_atom": -0.178, "bulk_modulus_gpa": 99.648, "shear_modulus_gpa": 30.791, "failures": [], "structure_from_the_learned_potential": {"cubic_cell_side_angstrom": 12.759, "positions_angstrom": {"B": [[3.378, 3.016, 11.34], [11.592, 11.182, 6.151], [4.085, 5.758, 7.713], [3.915, 4.188, 12.471], [10.794, 7.945, 10.693], [1.315, 0.617, 8.582], [2.206, 5.514, 4.199], [0.673, 6.085, 9.032], [7.758, 2.55, 3.376], [0.165, 3.505, 12.554], [7.92, 3.055, 11.628], [8.759, 11.092, 11.6], [12.048, 10.494, 7.622], [5.738, 9.208, 11.514]], "Si": [[4.674, 3.603, 7.544], [4.181, 10.012, 5.207], [12.402, 1.591, 0.522], [5.336, 12.638, 9.988], [5.385, 6.149, 2.711], [0.685, 8.756, 4.162], [10.243, 5.505, 2.299], [1.639, 10.023, 11.897]], "Zr": [[11.414, 9.654, 12.489], [12.615, 5.939, 0.619], [11.347, 8.706, 5.922], [8.046, 7.376, 2.063], [6.262, 11.392, 12.293], [8.169, 0.216, 4.458], [8.138, 8.686, 11.824], [2.689, 7.292, 9.107], [6.793, 10.166, 9.322], [11.819, 5.468, 7.077], [4.599, 0.066, 4.656], [9.307, 7.11, 9.048], [4.3, 5.22, 5.187], [5.256, 3.353, 2.259], [12.728, 6.202, 3.65], [5.912, 7.391, 9.979], [6.578, 5.552, 7.319], [1.773, 4.822, 11.163], [2.265, 2.489, 0.625], [8.195, 3.66, 1.3], [2.851, 5.4, 1.821], [3.642, 10.425, 0.855], [3.268, 7.885, 3.692], [6.289, 7.953, 4.555], [5.501, 8.332, 1.035], [8.2, 12.609, 9.671], [9.669, 6.5, 4.905], [9.387, 11.153, 7.01], [3.856, 9.918, 10.25], [0.653, 1.004, 3.323], [6.844, 2.695, 9.206], [11.365, 0.022, 8.468], [11.862, 11.081, 3.66], [4.626, 4.732, 10.081], [8.968, 9.872, 4.324], [1.2, 8.652, 1.508], [7.44, 4.964, 4.112], [6.05, 5.473, 0.1], [9.907, 2.492, 9.838], [2.254, 11.046, 3.602], [12.388, 2.468, 7.68], [3.411, 1.813, 9.31], [8.015, 5.086, 10.534], [11.608, 5.077, 10.181], [0.848, 11.092, 9.494], [0.748, 11.905, 0.909], [10.974, 8.297, 2.491], [9.962, 3.389, 4.368], [0.486, 7.714, 11.118], [1.632, 6.763, 6.257], [10.912, 12.581, 11.684], [5.521, 2.155, 12.048], [10.207, 10.095, 9.716], [8.003, 8.361, 6.895], [11.083, 0.741, 5.314], [2.016, 4.344, 8.096], [8.886, 10.868, 1.35], [2.887, 1.829, 6.417], [2.933, 12.641, 11.469], [8.387, 0.883, 12.443], [5.918, 10.579, 3.001], [6.568, 10.784, 6.132], [0.838, 12.372, 6.368], [6.291, 2.708, 5.372], [6.793, 0.641, 2.079], [4.736, 8.19, 7.158], [5.876, 0.643, 7.383], [8.822, 1.49, 7.094], [10.252, 1.004, 2.157], [3.598, 11.691, 7.675], [12.261, 8.112, 8.571], [0.437, 1.907, 10.641], [9.92, 6.531, 12.428], [2.945, 2.858, 3.656], [3.396, 7.325, 12.105], [3.781, 0.367, 1.74], [10.496, 3.392, 12.567], [12.379, 3.555, 2.336], [1.683, 9.593, 6.64], [9.179, 4.37, 7.39], [0.684, 3.73, 5.266]]}}, "structure_relaxed_by_dft": {"cubic_cell_side_angstrom": 12.746, "positions_angstrom": {"B": [[3.492, 3.038, 11.317], [11.351, 11.103, 6.135], [3.962, 5.593, 7.57], [3.968, 4.244, 12.452], [11.099, 7.717, 10.84], [1.282, 1.045, 8.255], [2.182, 5.573, 4.158], [0.849, 6.082, 9.029], [7.942, 2.454, 3.431], [0.066, 3.751, 12.375], [8.003, 2.792, 11.485], [9.278, 11.081, 11.932], [12.062, 10.502, 7.61], [5.554, 9.197, 11.43]], "Si": [[4.604, 3.506, 7.472], [4.198, 9.955, 5.194], [12.245, 1.798, 0.381], [5.266, 12.577, 10.031], [5.327, 6.161, 2.629], [0.751, 8.856, 4.185], [10.2, 5.477, 2.205], [0.965, 10.599, 11.911]], "Zr": [[11.201, 9.543, 0.037], [12.425, 6.14, 0.442], [11.419, 8.667, 6.005], [8.098, 7.388, 2.117], [6.039, 11.401, 12.37], [8.051, 0.137, 4.474], [7.967, 9.082, 11.671], [2.899, 7.237, 9.076], [6.423, 10.056, 9.182], [11.904, 5.502, 7.19], [4.783, 0.003, 4.685], [9.511, 7.185, 9.011], [4.241, 5.114, 5.112], [5.196, 3.344, 2.176], [0.002, 6.307, 3.595], [6.179, 7.268, 10.116], [6.555, 5.399, 7.252], [1.856, 4.86, 11.108], [2.216, 2.588, 0.541], [8.158, 3.572, 1.277], [2.755, 5.353, 1.822], [3.33, 10.407, 0.779], [3.266, 7.918, 3.605], [6.297, 7.939, 4.465], [5.532, 8.356, 0.93], [8.221, 12.366, 9.969], [9.729, 6.405, 4.889], [9.301, 10.879, 7.355], [3.49, 9.869, 10.447], [0.452, 1.107, 3.663], [6.736, 2.569, 9.149], [11.289, 0.038, 8.507], [11.858, 11.112, 3.613], [4.705, 4.733, 9.974], [9.113, 9.843, 4.494], [1.172, 8.745, 1.462], [7.395, 4.942, 4.044], [6.165, 5.444, 0.06], [9.918, 2.348, 9.809], [2.286, 11.202, 3.706], [12.112, 2.475, 7.324], [3.447, 1.788, 9.347], [8.083, 4.855, 10.355], [11.602, 5.194, 10.238], [0.939, 11.386, 9.291], [0.877, 12.362, 1.145], [10.999, 8.274, 2.675], [10.036, 3.362, 4.429], [0.805, 7.953, 11.162], [1.745, 6.718, 6.279], [11.317, 12.489, 11.639], [5.619, 2.128, 12.06], [10.526, 10.068, 9.986], [7.944, 8.158, 6.861], [10.809, 0.563, 5.306], [1.926, 4.156, 8.092], [8.765, 10.771, 1.622], [2.852, 1.726, 6.321], [2.878, 12.709, 11.594], [8.482, 0.685, 12.528], [5.821, 10.58, 2.954], [6.62, 10.642, 6.128], [0.694, 12.297, 6.313], [6.279, 2.679, 5.317], [6.854, 0.649, 2.085], [4.748, 7.978, 7.029], [5.871, 0.496, 7.422], [8.716, 1.408, 7.105], [10.182, 1.124, 2.188], [3.673, 11.598, 7.669], [12.43, 8.141, 8.638], [0.357, 2.096, 10.481], [9.467, 6.646, 12.302], [2.973, 2.694, 3.533], [3.532, 7.15, 12.073], [3.978, 0.305, 1.662], [10.364, 3.567, 12.454], [12.371, 3.641, 2.247], [1.774, 9.545, 6.72], [9.261, 4.34, 7.331], [0.775, 3.858, 5.159]]}}, "run_times": ["tight r²SCAN relaxation in our DFT code, 6 runs (97 to 103 atoms): 31 to 131 s each on 16 vCPUs (AMD EPYC).", "r²SCAN relaxations in our DFT code at a strain of each sign, 24 runs (97 to 103 atoms): 48 to 119 s each on 16 vCPUs (AMD EPYC, Intel Xeon)."]}